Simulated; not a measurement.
{"formula": "AgV4S8", "space_group": "C2/m", "property": "altermagnetism and spin splitting", "method": {"name": "r²SCAN", "program": "dft", "known_error": "Its classing of a given order agreed with a second analysis for all 137 antiferromagnets in our tests, so it is as sure as the calculated order and structure."}, "notes": ["These values belong to the calculated collinear order, which may well not be the real one, and another order would have others.", "In the calculated order, spins are parallel out to 5.91 Å, and opposed in all of the V2–V2 pairs at 6.20 Å and in none at 6.25 Å. An element's sites are numbered as they come in the structure. The real crystal's pattern can be another.", "The remaining notes are on the crystal's structure and ground state.", "Without a U, r²SCAN can turn an insulating sulfide or selenide with moments into a metal, as r²SCAN did GaV₄S₈ in our tests, though most such metals had no gap in HSE06 either.", "r²SCAN can give a metal moments that are too large, or that the real one lacks, and can choose the wrong order."], "caution": "The crystal's structure or ground state is in some doubt; see the notes after the results.", "values": {"is_altermagnet": false, "largest_spin_moment_within_a_sphere_μB": 1.29}, "structure": {"cell": {"a": 11.616, "b": 6.757, "c": 8.26, "beta": 130.46}, "sites": [["Ag", "2a", 0, 0, 0], ["V", "4h", 0, 0.2785, 0.5], ["V", "4i", 0.2637, 0, 0.4885], ["S", "4i", 0.0044, 0, 0.6932], ["S", "4i", 0.4707, 0, 0.2606], ["S", "8j", 0.2327, 0.2563, 0.2804]], "relaxed_in": "r²SCAN", "starting_structure": "a calculated one from the Alexandria database"}, "ground_state": {"method": "r²SCAN", "program": "dft", "energy_above_hull_meV_per_atom": 12, "magnetic_order": "antiferromagnetic", "kind_of_order_is_decided_in_this_method": false}, "notes_on_the_results": {"notes": ["It isn't an altermagnet, since a translation takes one spin's atoms to the other's, which makes the two spins' bands the same at every k-point. None of the orders that were searched is one.", "The remaining notes are on the crystal's structure and ground state.", "The magnetic order is undecided, since the lowest states are too close to rank with confidence."]}}